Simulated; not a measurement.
{"formula": "Na5Gd4Si4O16F", "space_group": "I-4", "property": "band gap", "method": {"name": "HSE06, without phonons or spin–orbit coupling", "program": "dft"}, "notes": ["HSE06's band edges were sought on its k-mesh, at points where the ground state's bands lie at or near their edges, and where its own levels pointed to a narrower gap. So a place that symmetry doesn't fix is usually taken from those bands, and is only rough.", "HSE06 with spin–orbit coupling isn't set up here for magnets.", "Coordinates of k are in the reciprocal axes of the conventional cell.", "The remaining notes are on the crystal's structure and ground state.", "r²SCAN can choose the wrong magnetic order, or give one to a crystal that really has none."], "caution": "The crystal's structure or ground state is in some doubt; see the notes after the results.", "values": {"band_gap_eV": 6.51, "gap_type": "indirect", "valence_top_at": "near k = (0, 0, 0.17)", "conduction_bottom_at": "Γ", "least_direct_gap_eV": 6.55, "least_direct_gap_at": "Γ", "band_gap_with_spin_orbit_eV": null}, "structure": {"cell": {"a": 11.689, "c": 5.439}, "sites": [["Na", "2a", 0, 0, 0], ["Na", "8g", 0.0889, 0.3943, 0.4875], ["Gd", "8g", 0.1159, 0.8169, 0.4768], ["Si", "8g", 0.1031, 0.2474, 0.9893], ["O", "8g", 0.0345, 0.2101, 0.7413], ["O", "8g", 0.0482, 0.1851, 0.2287], ["O", "8g", 0.1079, 0.386, 0.0217], ["O", "8g", 0.2032, 0.7658, 0.062], ["F", "2b", 0, 0, 0.5]], "relaxed_in": "r²SCAN", "starting_structure": "a calculated one from the Materials Project"}, "ground_state": {"method": "r²SCAN", "program": "dft", "energy_above_hull_meV_per_atom": 0, "band_gap_eV": 5.12, "magnetic_order": "antiferromagnetic", "kind_of_order_is_decided_in_this_method": false}, "notes_on_the_results": {"notes": ["At their nearest, the two edges' k-points lie 0.20 Å⁻¹ apart.", "The remaining notes are on the crystal's structure and ground state.", "The magnetic order is undecided, since the lowest states are too close to rank with confidence."], "on_the_method": {"known_error": "In our tests on 19 crystals other than halides to which it gave over 6 eV, HSE06 missed the measured gap, mostly an edge of absorption, by 0.65 eV on average, and was usually too narrow."}}, "run_times": {"this_property": ["HSE06 single point with band energies (30 atoms, 24 k-points, bands at 2 k-points, spin-polarised): 2.9 min on 16 vCPUs (AMD EPYC)."]}}